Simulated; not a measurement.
{"fragment": "CH3CHCH2", "formula": "C3H6", "covered_by": "Cl*, 8 in the cell, or 5.1 a nm²", "face": "IrSi(011)", "about": "Part of a network of reactions for the thermal atomic layer deposition of IrSi on itself. The slab was cut from the crystal at rev-vdW-DF2's lattice (a = 5.556, b = 3.295, c = 6.265 Å), and is 7.4 Å thick, with its lowest 50% of atoms held and Si outermost. In rev-vdW-DF2 it had the lowest surface energy, by only 1 to 3%, of 38 endings of 9 low-index faces that aren't polar, each in its smallest cell, at chemical potentials midway between those of the film's equilibria with its two neighbouring solids. In rev-vdW-DF2's tests of this slab with Cl, CO and an adatom, a finer k-mesh than the energies' moved an energy of adsorption by up to 0.03 eV (1.6%), and more held layers by 0.07 eV (4.1%), where the percentages are of those energies' mean size.", "method": "Plane-wave PAW DFT in our DFT code. rev-vdW-DF2 made the structures and vibrations, from starts that learned potentials proposed, and r²SCAN+rVV10, optB88-vdW and RPBE are single points on those structures. optB88-vdW is close kin to rev-vdW-DF2, so their agreement shows little. RPBE has no dispersion, so it binds large fragments too weakly, to the slab and to each other. A star marks what is adsorbed. Energies are electronic, with no zero-point energy unless they say so. PET-MAD ran with D3 dispersion. The slab is Ir48Si48, with its lowest 48 atoms held, in a cell of 1.57 nm² by 25 Å, with a dipole correction. Its k-mesh is 2×2 shifted for structures and 2×2 shifted for energies, which are extrapolated from a Gaussian smearing of 0.2 eV. Each energy had a search for lower electronic states. rev-vdW-DF2's also tested for a magnet, and the other methods have spin only where it found one. In a bond or a structure the slab's atoms are marked (s) and the layer's (l), and z is from the slab's highest atom under the layer alone. Atoms count as bonded within 1.22 times the sum of their covalent radii plus 0.1 Å, and hollows of different stacking aren't told apart. Wavenumbers are with the slab held still, so by the reduced mass the stretch of a bond to one of its atoms is too low, by up to about half where that atom is much the lighter. The layer is held still too, so the stretch of a heavy atom's bond to one of its light atoms can be several times too low. The layer's copies are spectators, and whatever the equation names is added to them. Every structure has that same count, which stay whole on the slab but are arranged anew, and its energy is taken against the layer alone, as its own search arranged it, which needn't be the lowest way. What is added can squeeze the spectators into the rest of a small cell, which can cost more than on a wide face at this coverage. Only a metal atom that is added, bare or in a complex, may bond to spectators, and not if one of its ligands is their like. Any other bond to one counts as another species, and so as another step. Whether such a layer would form, or last at a process's temperature, isn't tested here.", "the_layer_alone_in_rev-vdW-DF2": {"copies_by_their_bonds": {"Cl to 1 Si": 8}}, "known_errors": ["Against 9 binding energies of H, O and small molecules on Ru, Rh and Ir, derived from measurements, the mean absolute error was 0.33 eV (29% of the mean size) in rev-vdW-DF2, 0.49 (43%) in r²SCAN+rVV10, 0.33 (29%) in optB88-vdW and 0.29 (25%) in RPBE. In rev-vdW-DF2, all of them were too strong. RPBE's error is mostly that of NH₃ and two alkanes, which it binds too weakly or not at all. In rev-vdW-DF2, 7 differences between them of over 0.2 eV (0.61 on average) were 25% off, and 100% had the right sign. So rev-vdW-DF2 missed our pass mark (0.2 eV and 25%, with differences under 50% off and 85% right in sign). Trends between faces are barely tested. No measured case had a halogen, a precursor or a large ligand, or was on Mo or a compound.", "That check is of clean faces. Among spectators only two values were checked, water's binding among O on Ru and CO's barrier to burning among O on Rh (with 0.44 of a layer, against the measured 0.5), and the mean absolute error was 0.18 eV (20% of the mean size) in rev-vdW-DF2, 0.33 (37%) in r²SCAN+rVV10, 0.18 (21%) in optB88-vdW and 0.27 (30%) in RPBE. These are too few for a pass.", "A lower arrangement may exist. A fragment that is no step's reactant has seldom had such a start.", "Of 161 random states and tops on covered faces, a search twice as long from another seed found one lower by over 0.1 eV for 29 (18%), by 1.12 eV at most, and only a higher one for 25. It found one for 1 of the 2 that had none.", "In 14 random cases with no spin in the narrower cells, VASP's r²SCAN+rVV10 gave the saddles' heights over their two ends within 0.008 eV of this program's on average (1.0% of their mean size), and 0.04 eV at worst."], "search": "The learned potential PET-MAD relaxed 64 starts, and then 32 changes to the lowest. Some were set aside, as it bonded to a spectator (1 start). Another learned potential relaxed the lowest again. DFT relaxed 4 of the proposed structures.", "reaction": "CH3CHCH2(g) → CH3CHCH2*", "its_energy_eV": {"covered": {"rev-vdW-DF2": -0.56, "r²SCAN+rVV10": -0.71, "optB88-vdW": -0.51, "RPBE": 0.82, "range": "1.53 eV, 235% of their mean size (0.20 eV without RPBE)", "signs": "differ, but only by RPBE's"}, "clean": {"rev-vdW-DF2": -1.16, "r²SCAN+rVV10": -1.44, "optB88-vdW": -1.09, "RPBE": -0.24}}, "rise_from_the_clean_face_eV": {"rev-vdW-DF2": 0.59, "r²SCAN+rVV10": 0.72, "optB88-vdW": 0.59, "RPBE": 1.07, "range": "0.48 eV, 65% of their mean size (0.13 eV without RPBE)", "signs": "agree"}, "in_rev-vdW-DF2": {"bonded": "C to 1 Ir; C to 1 Si", "bonded_on_the_clean_face": "C to 1 Si; C to 1 Ir", "bonds_to_the_slab_Å": {"C1–Ir(s)": [2.2], "C4–Si(s)": [1.89]}, "own_bonds_Å": {"C1–H2": 1.1, "C1–H3": 1.11, "C1–C4": 1.53, "C4–H5": 1.1, "C4–C6": 1.52, "C6–H7": 1.1, "C6–H8": 1.1, "C6–H9": 1.1}, "bader_charge_e": -0.6, "bader_charges_e": {"C1": -0.13, "H2": 0.05, "H3": 0.01, "C4": -0.62, "H5": 0.04, "C6": 0.03, "H7": 0.02, "H8": 0.0, "H9": 0.01}, "work_function_eV": {"the_layer_alone": 6.01, "with_it": 5.74}, "to_the_nearest_spectators_Å": ["H5–Cl(l) 2.79", "H7–Cl(l) 2.85", "H3–Cl(l) 3.16"], "structure_Å": "C1 0.00 0.00 1.19; H2 0.55 0.78 1.72; H3 -1.08 0.25 1.24; C4 0.20 -1.42 1.74; H5 1.21 -1.49 2.19; C6 -0.87 -1.86 2.72; H7 -0.67 -2.87 3.11; H8 -1.87 -1.88 2.25; H9 -0.92 -1.16 3.57; Ir(s) 0.61 0.10 -0.92; Si(s) 0.34 -2.20 0.02; Cl(l) 3.33 0.32 2.02; Cl(l) -1.24 -5.46 2.08; Cl(l) -1.44 3.28 2.08"}, "run_times": ["a search for a fragment's layers with the learned potential PET-MAD (120 atoms): 4,595 s on 16 vCPUs (AMD EPYC).", "anneals by molecular dynamics, and relaxations with a learned potential, and not DFT (104 atoms): 105 s on one shared H100.", "relaxations with a learned potential, and not DFT, 2 runs (104 to 113 atoms): 1 s each on one shared H100.", "rev-vdW-DF2 relaxation of a slab in our DFT code, 6 runs (104 to 113 atoms): 134 to 621 s each on 16 vCPUs (AMD EPYC, Intel Xeon).", "rev-vdW-DF2 single point on a slab in our DFT code, with a search for lower electronic states, 4 runs (104 to 113 atoms): 36 to 491 s each on 16 vCPUs (AMD EPYC).", "a search for a fragment's poses with the learned potential PET-MAD (105 atoms): 378 s on 16 vCPUs (AMD EPYC).", "a search for a fragment's poses among spectators with the learned potential PET-MAD (113 atoms): 455 s on 16 vCPUs (Intel Xeon).", "r²SCAN+rVV10 single point on a slab in our DFT code, with a search for lower electronic states, 2 runs (104 to 113 atoms): 176 to 303 s each on 16 vCPUs (AMD EPYC, Intel Xeon).", "optB88-vdW single point on a slab in our DFT code, with a search for lower electronic states, 2 runs (104 to 113 atoms): 38 to 44 s each on 16 vCPUs (AMD EPYC).", "RPBE single point on a slab in our DFT code, with a search for lower electronic states, 2 runs (104 to 113 atoms): 56 to 99 s each on 16 vCPUs (Intel Xeon).", "rev-vdW-DF2 force constants of an adsorbate by finite differences in our DFT code, 2 runs (113 atoms): 1,407 to 1,631 s each on 16 vCPUs (Intel Xeon)."]}